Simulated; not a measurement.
{"formula": "C12H18N4O6U", "space_group": "P-1", "property": "band gap", "method": {"name": "HSE06, without phonons or spin–orbit coupling, but for the values that name the coupling", "program": "dft", "known_error": ""}, "notes": ["The change that spin–orbit coupling makes to the gap is from HSE06 made self-consistent with it.", "Coordinates of k are in the reciprocal axes of the conventional cell."], "structure": {"cell": {"a": 7.297, "b": 7.767, "c": 7.859, "alpha": 106.14, "beta": 92.77, "gamma": 113.14}, "sites": [["N", "2i", 0.2493, 0.1181, 0.2874], ["N", "2i", 0.4605, 0.7733, 0.5329], ["H", "2i", 0.0837, 0.1866, 0.4957], ["H", "2i", 0.1711, 0.5623, 0.4013], ["H", "2i", 0.198, 0.5976, 0.8318], ["H", "2i", 0.1837, 0.7596, 0.5929], ["H", "2i", 0.2316, 0.801, 0.385], ["H", "2i", 0.2844, 0.7046, 0.069], ["H", "2i", 0.4331, 0.6172, 0.9289], ["H", "2i", 0.4524, 0.3291, 0.7178], ["H", "2i", 0.5101, 0.0978, 0.184], ["U", "1a", 0, 0, 0], ["C", "2i", 0.1759, 0.39, 0.9688], ["C", "2i", 0.2261, 0.1908, 0.4614], ["C", "2i", 0.2482, 0.7205, 0.474], ["C", "2i", 0.2776, 0.5898, 0.9481], ["C", "2i", 0.4059, 0.2592, 0.5745], ["C", "2i", 0.4396, 0.1409, 0.2957], ["O", "2i", 0.0484, 0.2457, 0.8406], ["O", "2i", 0.1921, 0.9514, 0.8906], ["O", "2i", 0.2201, 0.3621, 0.114]], "relaxed_in": "r²SCAN+rVV10", "starting_structure": "a measured one from the Crystallography Open Database"}, "values": {"band_gap_eV": 3.4, "gap_type": "direct", "valence_top_at": "zone-boundary point k = (0.5, −0.5, 0)", "conduction_bottom_at": "zone-boundary point k = (0.5, −0.5, 0)", "least_direct_gap_eV": 3.4, "band_gap_with_spin_orbit_eV": 3.25, "least_direct_gap_with_spin_orbit_eV": 3.25}, "ground_state": {"method": "r²SCAN+rVV10", "program": "dft", "energy_above_hull_meV_per_atom": 161, "band_gap_eV": 2.04, "band_gap_with_spin_orbit_eV": 1.89, "magnetic_order": "none"}, "notes_on_the_results": {"notes": ["The conduction bands are as low at the zone-boundary point k = (0.5, −0.5, 0.5), to within 0.01 eV.", "A uranyl group also absorbs light from about 2.5 eV (Skrodzki et al., 2018, Sci. Rep. 8, 11629), by an excitation within the group, which a band gap leaves out."]}, "run_times": {"this_property": ["HSE06 single point with band energies (41 atoms, 36 k-points, bands at 8 k-points): 4.7 min on 32 vCPUs (Intel Xeon).", "HSE06 single point with band energies (41 atoms, 12 k-points, bands at 2 k-points): 62 s on 16 vCPUs (AMD EPYC).", "HSE06+SOC single point with band energies (41 atoms, 12 k-points, bands at 2 k-points): 5.2 min on 32 vCPUs (Intel Xeon).", "Together these used 5.6 vCPU-hours."]}}